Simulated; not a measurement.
{"formula": "Mg2ZnCl6", "space_group": "P-31m", "property": "one free layer's structure and bands, and the energy to peel it off the crystal", "method": {"name": "r²SCAN+rVV10, with HSE06 for the gap that is marked so", "program": "dft", "known_error": "In our tests its exfoliation energies lay within the wide scatter of measurements for three crystals and 35% under the one measurement for a fourth, the gaps of 11 monolayers were on average a fifth narrower than tunnelling spectra give on a substrate (which itself narrows them), and the ionisation energies of three dichalcogenides were within 0.15 eV of the usual values on a substrate, so that with the narrow gaps their affinities came out 0.4 to 0.6 eV too large, while wide-gap BN's ionisation energy was 1.5 eV too small. Those tests were all without HSE06."}, "notes": ["The layer's values leave out spin–orbit coupling.", "The shortest contact between the crystal's layers is Cl–Cl.", "The layer was relaxed with about 14 Å of vacuum between its images, keeping its symmetry, and wasn't tested for distortions or unstable vibrations. Its cell is converged to about 0.3% by its stress, with any steps made between relaxations in fixed cells.", "The space group and the ground state are the bulk crystal's, as are the sizes of the errors in the later notes, though their warnings about the method hold for the layer too.", "The remaining notes are on the crystal's structure and ground state.", "The gap of a halide in r²SCAN+rVV10 is typically 25 to 35% too narrow, by our tests."], "caution": "Some of these results are doubtful; see the notes after them.", "values": {"exfoliation_energy_meV_per_Å2": 11.8, "exfoliation_energy_meV_per_atom": 44, "layer_band_gap_eV": 5.89, "layer_gap_is_direct": null, "layer_least_direct_gap_eV": 5.95, "layer_least_direct_gap_at": "Γ", "layer_band_gap_hse06_eV": 6.72, "layer_ionisation_energy_eV": 8.44, "layer_electron_affinity_eV": 2.54, "layer_magnetic_order": "none", "layer_thickness_between_outermost_nuclei_Å": 2.74, "layer_strain_when_freed_percent": 0.0, "layer_spacing_in_the_crystal_Å": 5.83, "shortest_contact_between_layers_Å": 3.71}, "structure": {"free_layer": {"layer_group_in_its_standard_setting": "p-31m", "cell": {"a": 6.22, "b": 6.22, "gamma": 120.0}, "columns": ["element", "x", "y", "height_Å"], "atoms": [["Mg", 0.3333, 0.6667, 0.0], ["Mg", 0.6667, 0.3333, 0.0], ["Zn", 0.0, 0.0, 0.0], ["Cl", 0.0, 0.3292, -1.371], ["Cl", 0.3292, 0.0, -1.371], ["Cl", 0.6708, 0.6708, -1.371], ["Cl", 0.0, 0.6708, 1.371], ["Cl", 0.3292, 0.3292, 1.371], ["Cl", 0.6708, 0.0, 1.371]], "relaxed_in": "r²SCAN+rVV10"}, "bulk_crystal": {"cell": {"a": 6.22, "c": 5.829}, "sites": [["Mg", "2c", "1/3", "2/3", 0], ["Zn", "1a", 0, 0, 0], ["Cl", "6k", 0.3293, 0, 0.2349]], "relaxed_in": "r²SCAN+rVV10", "starting_structure": "a calculated one from the Alexandria database"}}, "ground_state": {"method": "r²SCAN+rVV10", "program": "dft", "energy_above_hull_meV_per_atom": 9, "magnetic_order": "none"}, "notes_on_the_results": {"notes": ["The layer's gap comes out indirect, with its valence top at a point 0.4 of the way from Γ to K and its conduction bottom at Γ, but by under 0.1 eV, too little for the method to settle.", "In HSE06, by the DFT code, at the same positions and without spin–orbit coupling, the layer's gap is 6.72 eV, direct or nearly so. The crystal's gap in HSE06 is 6.27 eV."]}, "run_times": {"this_property": ["r²SCAN+rVV10 single point, 7 runs (9 atoms): from 5 s to 10 s (both of those: 80 k-points) on 4 vCPUs, summing to 54 s.", "r²SCAN+rVV10 relaxation in a fixed cell, 2 runs (9 atoms, 16 k-points, cell with vacuum): 6 s (3 steps) and 9 s (4 steps) on 4 vCPUs (AMD EPYC).", "r²SCAN+rVV10 single point with band energies (9 atoms, 16 k-points, bands at 18 k-points, cell with vacuum): 8 s on 4 vCPUs (AMD EPYC).", "r²SCAN+rVV10 single point with band energies (9 atoms, 16 k-points, bands at 32 k-points, cell with vacuum): 9 s on 16 vCPUs (AMD EPYC).", "HSE06 single point with band energies, 2 runs (9 atoms): 12 s (36 k-points, bands at 3 k-points) and 22 s (12 k-points, bands at 4 k-points, cell with vacuum) on 16 vCPUs (AMD EPYC).", "Together these used 17 vCPU-minutes."]}}